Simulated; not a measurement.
{"formula": "CdP2", "space_group": "P4_32_12", "property": "relaxed structure and ground state", "method": {"name": "revPBE", "program": "dft", "in_general": "The crystal is relaxed with density functional theory in a plane-wave PAW code, using revPBE, a GGA functional, with spin. DFT starts from a learned potential's guess (PET-MAD or PET-OMat) where that lies near the starting structure, and from the starting structure too where the guess goes far. A few collinear magnetic orders are tried wherever a moment survives, and the relaxation keeps the starting symmetry unless such an order lowers it. All this is at 0 K, for perfectly ordered crystals, without zero-point energy, spin–orbit coupling, a Hubbard U or long-range dispersion forces."}, "values": {"volume_Å3_per_atom": 24.53, "density_g_per_cm3": 3.93, "formation_energy_eV_per_atom": -0.159, "band_gap_eV": 1.51, "least_direct_gap_eV": 1.66, "magnetic_order": "none"}, "structure": {"cell": {"a": 5.409, "c": 20.122}, "sites": [["Cd", "8b", 0.1285, 0.3466, 0.2013], ["P", "8b", 0.0189, 0.0255, 0.626], ["P", "8b", 0.192, 0.7124, 0.4345]], "relaxed_in": "revPBE", "starting_structure": "a calculated one from the Materials Project", "before_relaxation": {"space_group": "P4_32_12", "cell": {"a": 5.316, "c": 19.846}, "sites": [["Cd", "8b", 0.127, 0.3465, 0.2016], ["P", "8b", 0.0197, 0.0243, 0.626], ["P", "8b", 0.1925, 0.7142, 0.4345]]}}, "notes_on_the_results": {"notes": ["Relaxed CdP₂: space group P4_32_12, 24 atoms in the primitive cell, 24.53 Å³ per atom, 3.93 g/cm³", "Neighbours: Cd has 4 P (1 at 2.60, 2 at 2.64 and 1 at 2.65 Å) [CdP₄ tetrahedron, angles 99 to 125°]. P1 has 2 P at 2.19 and 2.24 Å (111° apart) and 2 Cd at 2.64 Å. P2 has 2 P at 2.19 and 2.24 Å (110° apart) and 2 Cd at 2.60 and 2.65 Å.", "Formation energy: −0.159 eV per atom, from hcp Cd (space group P6_3/mmc) and black P (space group Cmce; measured enthalpies usually start from red P or else from white P, which lies higher).", "Magnetism: no moments survive from a start with parallel spins.", "Band gap (revPBE): 1.51 eV, indirect, from a point near k = (0.27, 0.27, 0) to a point near k = (0.1, 0.1, 0). At their nearest, the two edges' k-points lie 0.29 Å⁻¹ apart. The least direct gap is 1.66 eV, at a point near k = (0.07, 0.06, 0). Here k is in the reciprocal axes of the conventional cell."]}, "run_times": {"this_calculation": ["revPBE single point, 2 runs (24 atoms): 20 s (64 k-points) and 31 s (18 k-points, spin-polarised) on 4 vCPUs (AMD EPYC).", "revPBE relaxation (24 atoms, 18 k-points, 5 steps): 48 s on 4 vCPUs (AMD EPYC).", "revPBE single point with band energies, 2 runs (24 atoms, 18 k-points): 22 s (bands at 42 k-points) and 30 s (bands at 40 k-points) on 16 vCPUs.", "revPBE single point with band energies, 2 runs (24 atoms, 18 k-points): 38 s (bands at 13 k-points) and 53 s (bands at 22 k-points) on 4 vCPUs (AMD EPYC).", "Together these used 27 vCPU-minutes."]}}